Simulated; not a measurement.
{"formula": "CaCrP2O7", "space_group": "P2_1/c", "property": "relaxed structure and formation energy", "method": {"name": "r²SCAN+U (U = 1 eV on Cr)", "program": "dft", "known_error": "On oxides and halides with a U in our tests, it missed measured formation enthalpies by 0.03 eV per atom and volumes by 1% on average. Its competing phases and elements may have used any of our builds. Put on one zero, their energies agreed within 0.13 meV per atom in nine of ten, but about one magnetic run in fifty ended in another state."}, "notes": ["The hull is built from a list of measured and predicted phases of these elements, in the same method. Most of those were relaxed by a learned potential and then loosely by DFT, which in a few left the potential's cell as it was.", "The energies of the metals with a U, and of O₂, F₂ and Cl₂, each have a shift that is fitted to measured formation enthalpies.", "A label such as P1 counts that element's sites, in the structure's order.", "The formation energy is relative to fcc Ca, Cr's fitted energy, black P (measured enthalpies usually start from red P or else from white P, which lies higher) and O₂'s fitted energy.", "In our tests on oxides, the gap in r²SCAN with a U missed measured ones by 0.5 eV on average, and was about as often too wide as too narrow.", "r²SCAN+U can choose the wrong magnetic order, or give one to a crystal that really has none."], "caution": "Some of these results are doubtful; see the notes after them.", "structure": {"cell": {"a": 7.41, "b": 8.84, "c": 9.124, "beta": 117.85}, "sites": [["Ca", "4e", 0.2376, 0.042, 0.3891], ["Cr", "4e", 0.2756, 0.0724, 0.8964], ["P", "4e", 0.0083, 0.7455, 0.9575], ["P", "4e", 0.4437, 0.7233, 0.2593], ["O", "4e", 0.0502, 0.1026, 0.6505], ["O", "4e", 0.0294, 0.613, 0.3756], ["O", "4e", 0.123, 0.236, 0.9554], ["O", "4e", 0.2296, 0.6906, 0.0984], ["O", "4e", 0.403, 0.217, 0.3051], ["O", "4e", 0.4385, 0.6291, 0.8412], ["O", "4e", 0.4662, 0.5867, 0.3725]], "relaxed_in": "r²SCAN+U (U = 1 eV on Cr)", "before_relaxation": {"source": "a calculated one from the Materials Project", "space_group": "P2_1/c", "cell": {"a": 7.457, "b": 9.037, "c": 9.301, "beta": 117.17}, "sites": [["Ca", "4e", 0.2234, 0.046, 0.3626], ["Cr", "4e", 0.2762, 0.0765, 0.8954], ["P", "4e", 0.0173, 0.7397, 0.9633], ["P", "4e", 0.4388, 0.7211, 0.2599], ["O", "4e", 0.0421, 0.1054, 0.6525], ["O", "4e", 0.0461, 0.6168, 0.3913], ["O", "4e", 0.1195, 0.2435, 0.9537], ["O", "4e", 0.2316, 0.6785, 0.1012], ["O", "4e", 0.4033, 0.2226, 0.301], ["O", "4e", 0.4159, 0.6346, 0.8337], ["O", "4e", 0.4694, 0.5863, 0.3734]]}}, "values": {"formation_energy_eV_per_atom": -2.682, "energy_above_hull_meV_per_atom": 55, "band_gap_eV": 1.97, "gap_is_direct": false, "least_direct_gap_eV": 1.98, "density_g_per_cm3": 3.34, "volume_Å3_per_atom": 12.01, "magnetic_order": "antiferromagnetic", "kind_of_order_is_decided_in_this_method": true, "net_moment_μB_per_formula_unit": 0.0, "dimensions_of_bonding": 3, "is_polar": false, "nearest_neighbours_Å": {"P–O": 1.5, "Cr–O": 2.06, "Ca–O": 2.3}, "neighbours": {"Ca": "7 O at 2.30 to 2.83 Å [1 more O at 3.32 Å]", "Cr": "6 O (4 at 2.06 to 2.10 and 2 at 2.39 to 2.41 Å) [CrO₆ octahedron, uneven bonds, angles 77 to 115°]", "P1 and P2": "4 O at 1.50 to 1.61 Å", "O1 and O3": "1 P at 1.53 Å, 1 Cr at 2.06 to 2.10 Å (P–O–Cr 130 to 141°) and 1 Ca at 2.33 to 2.36 Å", "O2 and O5": "1 P at 1.50 Å, 1 Ca at 2.32 to 2.38 Å and 1 Cr at 2.39 to 2.41 Å", "O4": "2 P at 1.61 Å (151° apart) and 1 Ca at 2.83 Å", "O6": "1 P at 1.51 Å and 2 Ca at 2.30 and 2.62 Å", "O7": "1 P at 1.55 Å and 2 Cr at 2.08 and 2.09 Å"}, "shortest_distances_of_other_pairs_Å": {"Cr–Cr": 3.23, "Ca–Cr": 3.42, "Ca–Ca": 3.52}, "lowest_mixture_of_other_formulas": [{"formula": "Ca2P2O7", "space_group": "P4_1", "share_of_atoms": 0.4, "formation_energy_eV_per_atom": -3.098}, {"formula": "CrPO4", "space_group": "Imma", "share_of_atoms": 0.327, "formation_energy_eV_per_atom": -2.47, "structure_is_from": "the Materials Project"}, {"formula": "CaCr2O(PO4)2", "space_group": "Pnma", "share_of_atoms": 0.255, "formation_energy_eV_per_atom": -2.711, "structure_is_from": "the Materials Project"}, {"formula": "P", "share_of_atoms": 0.018}], "energy_above_that_mixture_meV_per_atom": 55}, "measured": ["Measured on CaCrP2O7 (P-1): volume 11.85 Å³/atom (diffraction)."], "notes_on_the_results": {"notes": ["DFT reaches this structure both by itself and after a learned potential has taken the relaxation's first steps. No distortion of lower symmetry was looked for, except any that an order of spins or orbitals brings, so the crystal may be unstable against one.", "Through its 7 O, Ca shares edges with 1 Ca, 2 Cr and 1 P, and corners with 6 P. Through its 6 O, Cr shares edges with 2 Ca and 1 Cr, and corners with 6 P. Through its 4 O, P1 shares an edge with 1 Ca, and corners with 2 Ca, 3 Cr and 1 P (P–O–P 151°). Through its 4 O, P2 shares corners with 4 Ca, 3 Cr and 1 P (P–O–P 151°).", "Another structure of this formula, a measured one (COD 1534853) in space group P-1, lies 40 meV per atom below the crystal. That structure has a formation energy of −2.722 eV per atom and 11.9 Å³ per atom, and is listed with 22 atoms in its primitive cell. On its own mesh of k-points, that structure's gap is 2.7 eV in r²SCAN+U (a full calculation may find another magnetic order, and a gap that differs by about 1 eV).", "Occupations of the d shells' natural orbitals, out of 1 for each spin, with U = 1 eV on Cr: Cr, majority 0.99 × 3, 0.97, 0.19 and minority 0.14, 0.08, 0.04 × 2, 0.03.", "The electrons with a U may settle in several states, and this is the lowest that a search found in this cell.", "The band gap is indirect, from the zone-boundary point k = (0.5, 0, 0) to Γ. The least direct gap lies at Γ. Here k is in the reciprocal axes of the conventional cell."]}, "run_times": {"relaxation_and_ground_state": ["The learned potential PET-OMat, first guess at the structure, which DFT may not use (44 atoms): 15 s on 4 vCPUs (AMD EPYC).", "r²SCAN+U single point, 25 runs (spin-polarised): from 10 s (44 atoms, 24 k-points, light settings) to 60 s (44 atoms, 72 k-points) on 16 vCPUs, summing to 9.6 min.", "r²SCAN+U search for the lowest filling of the orbitals, 3 runs (44 atoms, 6 k-points, spin-polarised, light settings): 31 to 55 s each on 4 vCPUs (AMD EPYC), summing to 2.3 min.", "r²SCAN+U relaxation, 2 runs (44 atoms, spin-polarised): 36 s (20 k-points, 8 steps) and 85 s (16 k-points, 9 steps) on 16 vCPUs.", "r²SCAN+U single point with band energies, 2 runs (44 atoms, 72 k-points, spin-polarised): 98 s (bands at 71 k-points) and 4.5 min (bands at 20 k-points) on 16 vCPUs.", "Together these used 4.9 vCPU-hours."]}}